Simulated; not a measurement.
{"formula": "MnAu4", "space_group": "Immm", "property": "relaxed structure and formation energy", "method": {"name": "r²SCAN", "program": "dft", "known_error": "On magnetic metals in our tests, it missed measured formation enthalpies by 0.08 eV per atom and volumes by 2% on average. Its competing phases and elements may have used any of our builds. Put on one zero, their energies agreed within 0.13 meV per atom in nine of ten, but about one magnetic run in fifty ended in another state."}, "notes": ["A learned potential took the relaxation's first steps, and DFT finished it. No distortion of lower symmetry was looked for, except any that an order of spins or orbitals brings, so the crystal may be unstable against one.", "The values with spin–orbit coupling rest on a further run, with no atom moved and the spins started along c. All the others leave it out.", "The hull is built from a list of measured and predicted phases of these elements, in the same method. Most of those were relaxed by a learned potential and then loosely by DFT, which in a few left the potential's cell as it was.", "In our tests the cohesive energies of 22 transition metals missed by 0.4 eV per atom on average, and a compound carries its elements' errors in proportion.", "The states at the Fermi level are averaged over about 0.1 eV.", "A label such as Au1 counts that element's sites, in the structure's order.", "The formation energy is relative to antiferromagnetic δ-Mn (lower in r²SCAN than its usual form) and fcc Au.", "r²SCAN can give a metal moments that are too large, or that the real one lacks, and can choose the wrong order."], "structure": {"cell": {"a": 3.408, "b": 3.489, "c": 14.465}, "sites": [["Mn", "2a", 0, 0, 0], ["Au", "4i", 0, 0, 0.1983], ["Au", "4i", 0, 0, 0.4044]], "relaxed_in": "r²SCAN", "before_relaxation": {"source": "a calculated one from the Alexandria database", "space_group": "Immm", "cell": {"a": 3.134, "b": 3.786, "c": 14.744}, "sites": [["Mn", "2a", 0, 0, 0], ["Au", "4i", 0, 0, 0.1976], ["Au", "4i", 0, 0, 0.4053]]}}, "values": {"formation_energy_eV_per_atom": -0.183, "energy_above_hull_meV_per_atom": 16, "cohesive_energy_eV_per_atom": 3.57, "band_gap_eV": 0.0, "states_at_fermi_level_per_eV_per_atom": 0.26, "unenhanced_sommerfeld_coefficient_mJ_per_K2_per_mol_of_atoms": 0.61, "density_g_per_cm3": 16.27, "volume_Å3_per_atom": 17.2, "magnetic_order": "ferromagnetic", "kind_of_order_is_decided_in_this_method": true, "net_moment_μB_per_formula_unit": 4.28, "formation_energy_with_spin_orbit_eV_per_atom": -0.188, "band_gap_with_spin_orbit_eV": 0.0, "states_at_fermi_level_with_spin_orbit_per_eV_per_atom": 0.28, "dimensions_of_bonding": 3, "is_polar": false, "nearest_neighbours_Å": {"Au–Au": 2.77, "Mn–Au": 2.8}, "neighbours": {"Mn": "10 Au (8 at 2.80 and 2 at 2.87 Å)", "Au1": "9 Au (4 at 2.85, 4 at 2.86 and 1 at 2.98 Å) and 1 Mn at 2.87 Å", "Au2": "6 Au (1 at 2.77, 4 at 2.85 and 1 at 2.98 Å) and 4 Mn at 2.80 Å"}, "shortest_distances_of_other_pairs_Å": {"Mn–Mn": 3.41}, "lowest_mixture_of_other_formulas": [{"formula": "Mn9Au31", "space_group": "P4/m", "share_of_atoms": 0.889, "formation_energy_eV_per_atom": -0.211, "structure_is_from": "the Materials Project"}, {"formula": "Au", "share_of_atoms": 0.111}], "energy_above_that_mixture_meV_per_atom": 5}, "measured": ["Measured on Au4Mn (ordered tetragonal, I4/m): density 16.7 g/cm³.", "Measured on MnAu4 (Ni4Mo type, I4/m): saturation moment per atom 0.83 μB (extrapolated to 0 K).", "Measured on Au4Mn (tetragonal Ni4Mo-type, I4/m): saturation moment per atom 0.82 μB (4 K, SQUID magnetometry)."], "notes_on_the_results": {"notes": ["The crystal's structure is within 0.1 Å of space group I4/mmm.", "The crystal lies 16 meV per atom above another structure of this formula, one from the Materials Project in space group I4/m. That structure has a formation energy of −0.199 eV per atom and 17.0 Å³ per atom, and is listed with 5 atoms in its primitive cell. On its own mesh of k-points, that structure's gap is zero in r²SCAN. The Materials Project or the COD lists a sample in that space group."]}, "run_times": {"relaxation_and_ground_state": ["The learned potential PET-OMat, first guess at the structure, which DFT may not use (5 atoms): 10 s on 4 vCPUs (AMD EPYC).", "r²SCAN single point, 9 runs (spin-polarised): from 12 s (5 atoms, 147 k-points) to 25 s (10 atoms, 196 k-points, light settings) on 4 vCPUs, summing to 2.5 min.", "r²SCAN single point, 7 runs (spin-polarised, light settings): from 9 s (10 atoms, 240 k-points) to 20 s (20 atoms, 98 k-points) on 16 vCPUs (AMD EPYC), summing to 84 s.", "r²SCAN relaxation, 7 runs (spin-polarised): from 13 s (10 atoms, 224 k-points, 8 steps) to 2.5 min (20 atoms, 256 k-points, 14 steps) on 16 vCPUs (AMD EPYC), summing to 5.2 min.", "r²SCAN single point with band energies (5 atoms, 1,024 k-points, bands at 391 k-points, spin-polarised): 20 s on 16 vCPUs (AMD EPYC).", "r²SCAN single point with density of states (5 atoms, 243 k-points, 1,944-point k-mesh for the density of states, spin-polarised): 10 s on 16 vCPUs (AMD EPYC).", "r²SCAN+SOC single point with density of states (5 atoms, 243 k-points, 1,944-point k-mesh for the density of states): 27 s on 16 vCPUs (AMD EPYC).", "Together these used 2.2 vCPU-hours."]}}